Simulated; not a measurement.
{"formula": "Li2Cd3(SeO3)4", "space_group": "P-1", "property": "electric field gradients and quadrupole couplings", "method": {"name": "r²SCAN", "program": "dft", "known_error": "In our tests on 74 crystals, 83 quadrupole couplings of various elements lay typically 10% from the measured ones, and within 25% four times in five, though small ones can be far off."}, "notes": ["The gradients are for atoms at rest. Vzz is the tensor's principal value of largest size. A coupling is the size of eQVzz/h, for the isotope's tabulated quadrupole moment Q (Stone, IAEA, INDC(NDS)-0833, 2021). A site's number counts its element's sites in the structure's order.", "The remaining notes are on the crystal's structure and ground state.", "The gap in r²SCAN is typically 20 to 30% too narrow, by our tests."], "caution": "Some of these results are doubtful; see the notes after them.", "structure": {"cell": {"a": 7.682, "b": 8.596, "c": 10.838, "alpha": 103.74, "beta": 92.41, "gamma": 115.38}, "sites": [["Li", "2i", 0.1038, 0.4568, 0.0826], ["Li", "2i", 0.2051, 0.4534, 0.5657], ["Cd", "1a", 0, 0, 0], ["Cd", "1b", 0, 0, 0.5], ["Cd", "2i", 0.3169, 0.3854, 0.8377], ["Cd", "2i", 0.3474, 0.2836, 0.291], ["Se", "2i", 0.0688, 0.7322, 0.7067], ["Se", "2i", 0.1399, 0.8158, 0.2272], ["Se", "2i", 0.479, 0.7512, 0.4289], ["Se", "2i", 0.4867, 0.7876, 0.0181], ["O", "2i", 0.0015, 0.3639, 0.8996], ["O", "2i", 0.023, 0.5183, 0.6583], ["O", "2i", 0.0476, 0.182, 0.6946], ["O", "2i", 0.0677, 0.27, 0.1679], ["O", "2i", 0.0926, 0.2555, 0.4041], ["O", "2i", 0.1968, 0.9893, 0.1601], ["O", "2i", 0.2767, 0.1611, 0.9313], ["O", "2i", 0.3129, 0.0584, 0.5116], ["O", "2i", 0.3833, 0.6048, 0.0748], ["O", "2i", 0.4183, 0.6835, 0.5626], ["O", "2i", 0.4435, 0.6813, 0.8578], ["O", "2i", 0.4391, 0.4017, 0.6481]], "relaxed_in": "r²SCAN", "starting_structure": "a measured one from the Crystallography Open Database"}, "values": {"sites": {"Li1": {"Vzz_1e21_V_per_m2": -0.135, "asymmetry": 0.38, "Vzz_axis": "towards a neighbouring O", "isotope": "7Li", "quadrupole_coupling_size_MHz": 0.13, "highest_NQR_line_MHz": 0.067}, "Li2": {"Vzz_1e21_V_per_m2": 0.161, "asymmetry": 0.43, "Vzz_axis": "at 90° to its shortest bond (to O)", "isotope": "7Li", "quadrupole_coupling_size_MHz": 0.155, "highest_NQR_line_MHz": 0.08}, "Cd1": {"Vzz_1e21_V_per_m2": 6.8, "asymmetry": 0.22}, "Cd2": {"Vzz_1e21_V_per_m2": 11.6, "asymmetry": 0.25}, "Cd3": {"Vzz_1e21_V_per_m2": -5.53, "asymmetry": 0.89}, "Cd4": {"Vzz_1e21_V_per_m2": -5.89, "asymmetry": 0.91}, "Se1": {"Vzz_1e21_V_per_m2": -35.8, "asymmetry": 0.2}, "Se2": {"Vzz_1e21_V_per_m2": -36.0, "asymmetry": 0.03}, "Se3": {"Vzz_1e21_V_per_m2": -36.1, "asymmetry": 0.15}, "Se4": {"Vzz_1e21_V_per_m2": -34.9, "asymmetry": 0.03}, "O1": {"Vzz_1e21_V_per_m2": 13.6, "asymmetry": 0.15, "isotope": "17O", "quadrupole_coupling_size_MHz": 8.44, "highest_NQR_line_MHz": 2.52}, "O2": {"Vzz_1e21_V_per_m2": 14.0, "asymmetry": 0.12, "isotope": "17O", "quadrupole_coupling_size_MHz": 8.66, "highest_NQR_line_MHz": 2.59}, "O3": {"Vzz_1e21_V_per_m2": 13.4, "asymmetry": 0.5, "isotope": "17O", "quadrupole_coupling_size_MHz": 8.3, "highest_NQR_line_MHz": 2.38}, "O4": {"Vzz_1e21_V_per_m2": 12.9, "asymmetry": 0.21, "isotope": "17O", "quadrupole_coupling_size_MHz": 7.96, "highest_NQR_line_MHz": 2.37}, "O5": {"Vzz_1e21_V_per_m2": 12.9, "asymmetry": 0.35, "isotope": "17O", "quadrupole_coupling_size_MHz": 7.97, "highest_NQR_line_MHz": 2.33}, "O6": {"Vzz_1e21_V_per_m2": 12.9, "asymmetry": 0.4, "isotope": "17O", "quadrupole_coupling_size_MHz": 8.0, "highest_NQR_line_MHz": 2.33}, "O7": {"Vzz_1e21_V_per_m2": 13.6, "asymmetry": 0.44, "isotope": "17O", "quadrupole_coupling_size_MHz": 8.39, "highest_NQR_line_MHz": 2.43}, "O8": {"Vzz_1e21_V_per_m2": 14.1, "asymmetry": 0.2, "isotope": "17O", "quadrupole_coupling_size_MHz": 8.71, "highest_NQR_line_MHz": 2.59}, "O9": {"Vzz_1e21_V_per_m2": 13.8, "asymmetry": 0.09, "isotope": "17O", "quadrupole_coupling_size_MHz": 8.57, "highest_NQR_line_MHz": 2.57}, "O10": {"Vzz_1e21_V_per_m2": 13.5, "asymmetry": 0.28, "isotope": "17O", "quadrupole_coupling_size_MHz": 8.33, "highest_NQR_line_MHz": 2.46}, "O11": {"Vzz_1e21_V_per_m2": 13.4, "asymmetry": 0.29, "isotope": "17O", "quadrupole_coupling_size_MHz": 8.31, "highest_NQR_line_MHz": 2.45}, "O12": {"Vzz_1e21_V_per_m2": 12.6, "asymmetry": 0.27, "isotope": "17O", "quadrupole_coupling_size_MHz": 7.83, "highest_NQR_line_MHz": 2.31}}}, "ground_state": {"method": "r²SCAN", "program": "dft", "energy_above_hull_meV_per_atom": 1, "magnetic_order": "none"}, "notes_on_the_results": {"notes": ["Where the asymmetry is near 1, Vzz's sign and axis say little."]}, "run_times": {"this_property": ["r²SCAN single point with electric field gradients (42 atoms, 75 k-points): 38 s on 16 vCPUs (AMD EPYC)."]}}